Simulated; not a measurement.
{"formula": "Ag3TaF8", "space_group": "C2/c", "property": "band gap", "method": {"name": "HSE06, without phonons or spin–orbit coupling, but for the values that name the coupling", "program": "dft"}, "notes": ["The change that spin–orbit coupling makes to the gap is from HSE06 made self-consistent with it."], "values": {"band_gap_eV": 4.2, "gap_type": "direct", "valence_top_at": "Γ", "conduction_bottom_at": "Γ", "least_direct_gap_eV": 4.2, "band_gap_with_spin_orbit_eV": 4.13, "least_direct_gap_with_spin_orbit_eV": 4.13}, "structure": {"cell": {"a": 11.876, "b": 5.303, "c": 11.787, "beta": 117.79}, "sites": [["Ag", "4c", 0.25, 0.25, 0], ["Ag", "8f", 0.1394, 0.2176, 0.5912], ["Ta", "4e", 0, 0.3478, 0.25], ["F", "8f", 0.0501, 0.4404, 0.9104], ["F", "8f", 0.0659, 0.1473, 0.1534], ["F", "8f", 0.1501, 0.1544, 0.384], ["F", "8f", 0.1532, 0.4434, 0.7778]], "relaxed_in": "r²SCAN", "starting_structure": "a guess, made by putting other elements into another crystal's structure, and relaxing or resizing it with learned potentials"}, "ground_state": {"method": "r²SCAN", "program": "dft", "energy_above_hull_meV_per_atom": 0, "band_gap_eV": 2.67, "band_gap_with_spin_orbit_eV": 2.6, "magnetic_order": "none"}, "notes_on_the_results": {"on_the_method": {"known_error": "In our tests on ten ionic halides to which it gave 4 to 6 eV, HSE06 was 1.1 to 2.6 eV narrower than the measured band gap."}}, "run_times": {"this_property": ["HSE06 single point with band energies (24 atoms, 30 k-points, bands at 4 k-points): 36 s on 16 vCPUs (AMD EPYC).", "HSE06 single point (24 atoms, 15 k-points): 12 s on 16 vCPUs (AMD EPYC).", "HSE06+SOC single point (24 atoms, 15 k-points): 1.9 min on 16 vCPUs (AMD EPYC).", "Together these used 43 vCPU-minutes."]}}